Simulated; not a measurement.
{"formula": "CsYGeCl6", "space_group": "P312", "property": "electric field gradients and quadrupole couplings", "method": {"name": "r²SCAN+rVV10", "program": "dft", "known_error": "In our tests on 74 crystals, 83 quadrupole couplings of various elements lay typically 10% from the measured ones, and within 25% four times in five, though small ones can be far off."}, "notes": ["The gradients are for atoms at rest. Vzz is the tensor's principal value of largest size. A coupling is the size of eQVzz/h, for the isotope's tabulated quadrupole moment Q (Stone, IAEA, INDC(NDS)-0833, 2021).", "The remaining notes are on the crystal's structure and ground state.", "The gap of a halide in r²SCAN+rVV10 is typically 25 to 35% too narrow, by our tests."], "caution": "Some of these results are doubtful; see the notes after them.", "structure": {"cell": {"a": 6.913, "c": 7.523}, "sites": [["Cs", "1a", 0, 0, 0], ["Y", "1d", "1/3", "2/3", 0.5], ["Ge", "1f", "2/3", "1/3", 0.5], ["Cl", "6l", 0.0023, 0.3766, 0.2983]], "relaxed_in": "r²SCAN+rVV10", "starting_structure": "a calculated one from the Alexandria database"}, "values": {"sites": {"Cs": {"Vzz_1e21_V_per_m2": -3.93, "asymmetry": 0.0, "isotope": "133Cs", "quadrupole_coupling_size_MHz": 0.326, "highest_NQR_line_MHz": 0.07}, "Y": {"Vzz_1e21_V_per_m2": 0.083, "asymmetry": 0.0}, "Ge": {"Vzz_1e21_V_per_m2": -0.145, "asymmetry": 0.0, "isotope": "73Ge", "quadrupole_coupling_size_MHz": 0.685, "highest_NQR_line_MHz": 0.114}, "Cl": {"Vzz_1e21_V_per_m2": -5.09, "asymmetry": 0.96, "Vzz_axis": "at 89° to its shortest bond (to Y)", "isotope": "35Cl", "quadrupole_coupling_size_MHz": 10.1, "highest_NQR_line_MHz": 5.75}}}, "ground_state": {"method": "r²SCAN+rVV10", "program": "dft", "energy_above_hull_meV_per_atom": 63, "magnetic_order": "none"}, "notes_on_the_results": {"notes": ["By Löwdin's projections, Cl's p orbital along the axis of Vzz holds 1.89 electrons, and the two across it 1.77 each on average. These counts move charge from anions to cations, so they compare only between sites with like neighbours, and to about 0.03 electron. In our tests an imbalance of under 0.2 electron followed the gradient poorly.", "Where the asymmetry is near 1, Vzz's sign and axis say little."]}, "run_times": {"this_property": ["r²SCAN+rVV10 single point with electric field gradients (9 atoms, 150 k-points): 30 s on 4 vCPUs (Intel Xeon).", "r²SCAN+rVV10 single point (9 atoms, 150 k-points): 35 s on 4 vCPUs (Intel Xeon).", "Together these used 4.3 vCPU-minutes."]}}